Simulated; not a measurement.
{"formula": "Ba3Ta2Se9", "space_group": "P2_1/c", "property": "relaxed structure and ground state", "method": {"name": "vdW-DF2", "program": "VASP 6.6.1", "in_general": "The crystal is relaxed with density functional theory in VASP, a plane-wave PAW code, using vdW-DF2, a nonlocal van der Waals functional, with spin. DFT starts from a learned potential's guess (PET-MAD or PET-OMat) where that lies near the starting structure, and from the starting structure too where the guess goes far. A few collinear magnetic orders are tried wherever a moment survives, and the relaxation keeps the starting symmetry unless such an order lowers it. All this is at 0 K, for perfectly ordered crystals, without zero-point energy, spin–orbit coupling or a Hubbard U. VASP gives the energies, forces and stresses, and our own optimiser moves the atoms and the cell, with the stress corrected for the finite cutoff."}, "values": {"volume_Å3_per_atom": 32.09, "density_g_per_cm3": 5.49, "formation_energy_eV_per_atom": -1.37, "band_gap_eV": 1.44, "least_direct_gap_eV": 1.44, "magnetic_order": "none"}, "structure": {"cell": {"a": 7.695, "b": 12.835, "c": 18.331, "beta": 97}, "sites": [["Ba", "4e", 0.2395, 0.0862, 0.0889], ["Ba", "4e", 0.2464, 0.0502, 0.4113], ["Ba", "4e", 0.2619, 0.7574, 0.7457], ["Ta", "4e", 0.2025, 0.0723, 0.8551], ["Ta", "4e", 0.281, 0.0717, 0.6482], ["Se", "4e", -0.009, 0.0252, 0.2435], ["Se", "4e", 0.0184, 0.6491, 0.5756], ["Se", "4e", 0.0028, 0.192, 0.6198], ["Se", "4e", 0.1854, 0.5809, 0.0717], ["Se", "4e", 0.2316, 0.227, 0.7512], ["Se", "4e", 0.3274, 0.5689, 0.4343], ["Se", "4e", 0.4493, 0.2148, 0.8785], ["Se", "4e", 0.5124, 0.5077, 0.2433], ["Se", "4e", 0.4732, 0.1661, 0.5725]], "relaxed_in": "vdW-DF2", "starting_structure": "a measured one from the Crystallography Open Database", "before_relaxation": {"space_group": "P2_1/c", "cell": {"a": 7.358, "b": 12.374, "c": 17.593, "beta": 97.36}, "sites": [["Ba", "4e", 0.2377, 0.0887, 0.084], ["Ba", "4e", 0.2449, 0.0703, 0.4203], ["Ba", "4e", 0.246, 0.7416, 0.7472], ["Ta", "4e", 0.2196, 0.0565, 0.8505], ["Ta", "4e", 0.2747, 0.0656, 0.6539], ["Se", "4e", 0.0017, 0.025, 0.2511], ["Se", "4e", 0.0022, 0.6521, 0.582], ["Se", "4e", 0.0106, 0.1902, 0.6153], ["Se", "4e", 0.2022, 0.5868, 0.0711], ["Se", "4e", 0.256, 0.2295, 0.7588], ["Se", "4e", 0.3127, 0.5838, 0.4398], ["Se", "4e", 0.4675, 0.2045, 0.8821], ["Se", "4e", 0.4916, 0.5177, 0.2596], ["Se", "4e", 0.4952, 0.1578, 0.585]]}}, "measured": ["Measured at an unlisted temperature: a = 7.358 Å, b = 12.374 Å, c = 17.593 Å and β = 97.36° (Chung and Lee, Inorganic Chemistry, 2013; COD 4337480). The relaxed volume is 13.1% larger. In the measured cell, the relaxed fractional coordinates put the farthest atom 0.36 Å from its measured place. One Se atom's nearest Se in the measured crystal lies at 2.52 Å, and in the relaxed one those two lie 2.71 Å apart. Either the calculation or the measurement may be at fault, since published coordinates are often much less sure than the cell."], "notes_on_the_results": {"notes": ["Relaxed Ba₃Ta₂Se₉: space group P2_1/c, 56 atoms in the primitive cell, 32.09 Å³ per atom, 5.49 g/cm³", "Neighbours: Ba1 and Ba2 have 9 Se at 3.40 to 4.09 Å [more Se from 4.34 Å]. Ba3 has 12 Se at 3.42 to 4.18 Å [distorted BaSe₁₂ anticuboctahedron]. Ta1 and Ta2 have 6 Se (5 at 2.44 to 2.80 and 1 at 3.30 to 3.48 Å) [TaSe₆ octahedron, uneven bonds, angles 60 to 104°]. Se1 has 2 Ta at 2.53 and 3.30 Å and 4 Ba (3 at 3.42 to 3.69 and 1 at 4.18 Å). Se2 and Se4 have 1 Ta at 2.45 to 2.47 Å and 3 Ba at 3.40 to 3.79 Å. Se3 has 1 Ta at 2.64 Å, 1 Se at 2.84 Å (Ta–Se–Se 61°) and 3 Ba (1 at 3.46, 1 at 3.49 and 1 at 3.66 Å). Se5 has 2 Se at 2.71 and 2.84 Å, 2 Ta at 2.78 and 2.80 Å and 4 Ba at 3.82 to 4.09 Å. Se6 has 1 Ta at 2.44 Å and 3 Ba (1 at 3.42, 1 at 3.59 and 1 at 4.09 Å). Se7 has 1 Ta at 2.63 Å, 1 Se at 2.71 Å (Ta–Se–Se 63°) and 2 Ba at 3.42 and 3.48 Å. Se8 has 2 Ta at 2.55 and 3.48 Å and 4 Ba at 3.56 to 3.81 Å. Se9 has 1 Ta at 2.46 Å and 4 Ba at 3.51 to 3.87 Å. The shortest Ta–Ta distance is 3.91 Å.", "DFT ends in this structure both from the starting structure and from a learned potential's guess.", "Formation energy: −1.370 eV per atom, from bcc Ba (space group Im-3m), bcc Ta (space group Im-3m) and trigonal Se (space group P3_121).", "Magnetism: no moments survive from a start with parallel spins.", "Band gap (vdW-DF2): 1.44 eV, direct, at Γ."]}, "run_times": {"this_calculation": ["The learned potential PET-MAD, first guess at the structure, which DFT may not use (56 atoms): 14 s on 4 vCPUs (AMD EPYC).", "VASP, vdW-DF2 single point, 3 runs (56 atoms): from 11 min to 31 min (both of those: 4 k-points, spin-polarised, light settings) on 32 vCPUs (AMD EPYC), summing to 69 min.", "The learned potential PET-OMat, finite-difference Hessian to precondition DFT's relaxation, 2 runs (56 atoms): 18 to 21 s each on 4 vCPUs (AMD EPYC).", "VASP, vdW-DF2 relaxation, 2 runs (56 atoms, 4 k-points): 99 min (9 steps) and 2.0 h (11 steps) on 32 vCPUs (AMD EPYC).", "VASP, vdW-DF2 single point with band energies (56 atoms, 6 k-points, bands at 71 k-points): 79 min on 32 vCPUs (Intel Xeon).", "Together these used 195 vCPU-hours."]}}